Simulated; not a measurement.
{"material": "amorphous Mo₅₀Ni₅₀", "nominal_atomic_percent": {"Mo": 50.0, "Ni": 50.0}, "how_its_cells_were_made": "The learned potential PET-MAD-S 1.6 cooled 6 melts of about 100 atoms (starting temperature 1800 to 2000 K) at 14 to 44 K/ps, with its pressure corrected to DFT's, to 45% of their starting temperature, and then to 300 K in a few ps. VASP, in r²SCAN at one k-point, without spin, then relaxed each glass's atoms and volume at 0 K. So fast a quench leaves more disorder than a real glass has, and the composition may really crystallise or unmix.", "cells": 6, "density": {"method": "The volume that VASP's r²SCAN gave after the learned potential's quench.", "known_error": "Against 31 measured amorphous metals it was 3% high on average, and its root-mean-square error in a change was 9%.", "g_per_cm3": 9.73}, "resistivity": {"method": "Calculated by the Kubo–Greenwood formula, in r²SCAN without spin, by our plane-wave PAW DFT code, at 500 eV on a shifted 3×3×3 mesh. The formula's delta function is broadened to a half-width of 0.1 eV at 1/e of its height. The cells' conductivities are averaged over the axes and then over the cells. The structure is VASP's relaxed one, with no thermal motion, so the temperature enters only by the Fermi function. Spin–orbit coupling, localisation beyond the cell, and a real sample's impurities, voids and surfaces are left out.", "known_error": "It narrowly missed our bar on 93 measured amorphous metals with under 40% of Mn, Fe and Co. It was about 10% low on average, and the root-mean-square error of the logarithm was 26% (32% among films), against 53% for one constant. By a split made afterwards, the 71 that are based on transition metals give 21% against 28%, with 83% of clearly different pairs in the right order, where our bar is 85%. All ten that measure over 300 µΩ cm came out at 0.4 to 0.7 of that. Only one of the 93 held nitrogen, and none was a boride or phosphide of an early transition metal.", "numerical_tests": "In tests on other cells, a 4×4×4 mesh moved seven resistivities by −2 to +7%. In PBEsol, 200 atoms moved three glasses' by about 1%, and raised a better conductor's by 19%. Our own sum on VASP's matrix elements agreed within 3% in three cells, in r²SCAN and PBEsol.", "cautions": ["Some of these results are doubtful; see the notes after them."], "at_300_k_microohm_cm": 116.0, "its_standard_error_over_the_cells": 1.0, "by_cell_microohm_cm": {"1": 120.0, "2": 114.0, "3": 113.0, "4": 113.0, "5": 120.0, "6": 116.0}, "at_other_broadenings_microohm_cm": {"0.05 eV": 118.0, "0.2 eV": 113.0, "0.4 eV": 110.0}, "notes_on_the_results": {"cautions": ["In cell 6, Bragg reflections are stronger than in most of our glasses, and such partial order can lower the resistivity.", "In cell 4, the program found no broadening at which the conductivity is level at 300 K.", "Among the checked alloys that were calculated at 100 to 200 µΩ cm, one constant did as well as this method (22%), so a small difference from another such alloy may not be real."]}}, "thermal_conductivity": {"method": "The electrons' part is from the same Kubo–Greenwood sums, in r²SCAN without spin, by our plane-wave PAW DFT code. The vibrations' part is by the harmonic theory of Allen and Feldman, in r²SCAN without spin, by our plane-wave PAW DFT code. That relaxed the atoms of cells 1 and 2 again, and found the force constants by perturbation theory, at 500 eV and Γ with the levels smeared by 0.2 eV. They were interpolated to 4×4×4 wavevectors, and the theory's delta function was given a standard deviation of 0.58 meV. The structure is frozen at every temperature. Anharmonicity and the long free paths of sound waves are left out.", "known_error": "It failed our check on 17 totals from laboratories, with a root-mean-square error of the logarithm of 44%, against 42% for a guess from one resistivity for all. Without one paper's three Fe–Sn films, whose values are indirect, those are 27 and 39%. By a split made afterwards, the seven non-magnetic ones, all bulk glasses of Zr or Pd, give 9 and 15%, but are too few to judge by. The electrons' part has the resistivity's error. In five non-magnetic glasses the vibrations' part was 0.4 to 0.8 of what the measured total leaves after the Wiedemann–Franz law. Only room temperature was compared.", "cautions": ["Some of these results are doubtful; see the notes after them."], "total_at_300_k_w_per_m_k": 7.19, "electrons_part_at_300_k_w_per_m_k": 6.33, "their_lorenz_number_v2_per_k2": 2.44e-08, "vibrations_part_at_300_k_w_per_m_k": 0.85, "total_by_temperature_w_per_m_k": {"100 K": 2.74, "150 K": 3.91, "200 K": 5.02, "250 K": 6.1, "300 K": 7.19, "400 K": 9.37, "500 K": 11.6, "600 K": 13.8}, "notes_on_the_results": {"cautions": ["In cell 2, some interpolated modes away from Γ are imaginary, and are left out."]}}, "thermopower": {"method": "The same Kubo–Greenwood sums, in r²SCAN without spin, by our plane-wave PAW DFT code.", "known_error": "It isn't converged in the mesh or the broadening, and halving or doubling that flipped its sign in about a third of 270 alloys. In three papers' nine glasses, eight of them based on Ca or Ga, its sign was right, and its root-mean-square error was 4 µV/K, against 6 for guessing zero. It didn't follow their changes with composition.", "at_300_k_microvolt_per_k": 2.5, "its_standard_error_over_the_cells": 0.8, "at_other_broadenings_microvolt_per_k": {"0.05 eV": 3.1, "0.2 eV": 2.1}}, "density_of_states": {"method": "Our sums over the same levels, in r²SCAN without spin, by our plane-wave PAW DFT code, each broadened by exp(−x²/s²) with s = 0.15 eV, and counting both spins.", "known_error": "It wasn't checked against measurements. A measured Sommerfeld coefficient is larger than the bare one, by the electrons' coupling to vibrations and spins.", "at_the_fermi_level_per_ev_and_atom": 0.94, "bare_sommerfeld_coefficient_mj_per_k2_and_mole_of_atoms": 2.2, "by_depth_below_the_fermi_level_per_ev_and_atom": {"0.5 eV": 1.22, "1 eV": 1.51, "1.5 eV": 1.74, "2 eV": 1.71, "2.5 eV": 1.78, "3 eV": 1.91, "3.5 eV": 1.64, "4 eV": 1.1, "4.5 eV": 1.08, "5 eV": 0.79, "5.5 eV": 0.43, "6 eV": 0.19, "6.5 eV": 0.16, "7 eV": 0.1, "7.5 eV": 0.08, "8 eV": 0.06}}, "thermodynamics": {"method": "Our harmonic sums over the modes of cells 1 and 2, in r²SCAN without spin, by our plane-wave PAW DFT code, at constant volume and with no part for electrons or spins.", "known_error": "They weren't checked against measurements. They leave out anharmonicity, expansion, the glass transition and the configurational entropy.", "heat_capacity_j_per_g_k": {"100 K": 0.193, "150 K": 0.25, "200 K": 0.278, "250 K": 0.293, "300 K": 0.301, "400 K": 0.31, "500 K": 0.315, "600 K": 0.317}, "vibrational_entropy_at_300_k_j_per_k_and_mole_of_atoms": 32.0, "zero_point_energy_mev_per_atom": 33.2}, "notes_on_the_results": {"remarks": ["1 of the 6 melts showed Bragg peaks at first, and ended amorphous only when cooled again, faster."]}, "run_times": ["r²SCAN ground state and Kubo–Greenwood sums in our DFT code, 6 runs (100 atoms): 249 to 311 s each on 16 vCPUs (AMD EPYC).", "r²SCAN relaxation, perturbation theory and Allen–Feldman sums in our DFT code, 2 runs (100 atoms): 821 to 1,071 s each on 16 vCPUs (AMD EPYC)."]}